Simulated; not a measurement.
{"material": "amorphous Al₂Si₂O₇ on monolayer WS₂", "family": "amorphous insulators on monolayer channels", "design": {"channel": "WS2", "host": "Al", "guest": "Si", "share": 0.5, "nitrogen": 0}, "what": "one cell of amorphous Al₂Si₂O₇", "formula": "Al22O77Si22", "method": "Quenched from the melt with the learned potential PET-MAD, which also gave the vibrations, and relaxed with its cell in r²SCAN (our DFT code). The gap with vibrations is from one snapshot, so its difference from the gap at rest is noisy. A gap is at Γ. It passes over one filled level for every 20 anions, and up to as many empty ones that are spread over fewer than ten atoms. The optical permittivity is from r²SCAN in VASP.", "check_against_measurements": {"summary": "This method failed its check, against 20 barriers for holes by photoemission on MoS₂ and WS₂ of one or more layers. A change of insulator was 1.31 eV off (root mean square), where 0.5 was allowed and predicting no change gives 1.28. The values were 1.0 eV off, and the worst, one each of TiO₂ and ZnO, 2.5 eV. Three changes of channel on silica were 0.95 eV off, against 0.57. Six conduction edges by internal photoemission were from 0.4 eV too low to 1.4 eV too high. These figures are from before hydrogen was tethered to the anions in the melt. The channel's gap, which the barrier for electrons subtracts, is unchecked, as are the density, the permittivity and the bonds.", "properties": {}}, "caveats": ["By our own rule, a cell is partly crystallised if its cations' strongest Bragg peak is over half a perfect crystal's. Glassy ones have 0.15 to 0.4 of it, and some lie between.", "The hybrid's gaps of these glasses can miss those of real films by about 2 eV either way. Silica's is 9.9 eV against a measured 8.9 (Afanas'ev and Stesmans, 2000)."], "quench_ps": 13.8, "partly_crystallised": false, "density_g_cm3": 2.424, "optical_permittivity_zz": 2.271, "gap_ev": {"r2scan": 4.987, "hse06": 6.086, "dielectric_dependent_pbe0": 8.791, "dielectric_dependent_pbe0_with_vibrations": 8.615}, "cations": {"Al": {"anions_around": 4.136, "median_bond_angstrom": 1.774}, "Si": {"anions_around": 4.0, "median_bond_angstrom": 1.614}}, "largest_force_left_ev_angstrom": 0.031, "structure_from_learned_potential": {"lattice_angstrom": [[11.835, 0.0, 0.0], [0.0, 11.835, 0.0], [0.0, 0.0, 11.835]], "sites_fractional": [["O", 0.2034, 0.8318, 0.4268], ["Al", 0.1218, 0.5849, 0.9437], ["Si", 0.2019, 0.4149, 0.7767], ["Al", 0.204, 0.965, 0.8358], ["Si", 0.6311, 0.5346, 0.9883], ["O", 0.2128, 0.0861, 0.7402], ["O", 0.299, 0.1929, 0.9212], ["O", 0.9121, 0.8171, 0.3924], ["O", 0.6953, 0.1142, 0.4222], ["Si", 0.204, 0.6939, 0.4242], ["O", 0.2797, 0.0258, 0.5108], ["Si", 0.0175, 0.2909, 0.5224], ["O", 0.3298, 0.9777, 0.9071], ["O", 0.4476, 0.7523, 0.6289], ["Si", 0.7987, 0.2539, 0.9336], ["Al", 0.6946, 0.3249, 0.6924], ["O", 0.8249, 0.6384, 0.841], ["Al", 0.5357, 0.6319, 0.3028], ["O", 0.9564, 0.0139, 0.7561], ["Si", 0.4244, 0.6442, 0.5478], ["O", 0.9269, 0.5512, 0.6134], ["O", 0.3571, 0.2127, 0.6219], ["O", 0.7037, 0.0473, 0.719], ["O", 0.6431, 0.5121, 0.2837], ["O", 0.2448, 0.6548, 0.3018], ["O", 0.8635, 0.578, 0.3883], ["Si", 0.843, 0.9312, 0.4027], ["O", 0.449, 0.5559, 0.2167], ["Si", 0.5276, 0.4478, 0.1978], ["O", 0.4732, 0.9414, 0.3788], ["O", 0.7677, 0.3866, 0.4175], ["O", 0.7394, 0.227, 0.5866], ["Si", 0.6174, 0.0854, 0.0358], ["O", 0.9338, 0.7947, 0.6995], ["O", 0.2545, 0.3328, 0.3121], ["O", 0.6269, 0.6511, 0.0641], ["O", 0.0995, 0.0831, 0.9087], ["O", 0.538, 0.2972, 0.6737], ["Al", 0.1153, 0.3628, 0.2933], ["Si", 0.661, 0.9569, 0.809], ["O", 0.5276, 0.0865, 0.576], ["O", 0.6617, 0.7025, 0.6852], ["Si", 0.5715, 0.8057, 0.643], ["Al", 0.7776, 0.2418, 0.4353], ["Si", 0.1862, 0.1767, 0.8475], ["O", 0.0912, 0.4748, 0.1998], ["Al", 0.7978, 0.7407, 0.747], ["Al", 0.6922, 0.0815, 0.5734], ["Si", 0.1645, 0.958, 0.4577], ["O", 0.8871, 0.0301, 0.3139], ["O", 0.7289, 0.3131, 0.8343], ["O", 0.1153, 0.0385, 0.3588], ["O", 0.6054, 0.7568, 0.2573], ["Al", 0.953, 0.9366, 0.6348], ["O", 0.4697, 0.1157, 0.7968], ["O", 0.577, 0.5514, 0.8659], ["Si", 0.8696, 0.5321, 0.9082], ["Al", 0.9833, 0.5429, 0.4802], ["O", 0.6269, 0.8561, 0.5305], ["O", 0.8387, 0.9718, 0.5363], ["O", 0.4823, 0.1135, 0.0207], ["O", 0.1845, 0.6495, 0.0548], ["Al", 0.0005, 0.1257, 0.3355], ["Al", 0.1598, 0.6193, 0.1914], ["O", 0.7996, 0.6647, 0.2093], ["Al", 0.8399, 0.8739, 0.9686], ["Al", 0.4263, 0.0553, 0.4518], ["O", 0.3223, 0.4069, 0.7204], ["O", 0.7015, 0.1849, 0.0016], ["O", 0.902, 0.1934, 0.8646], ["O", 0.1317, 0.2244, 0.5421], ["O", 0.4789, 0.3387, 0.2585], ["O", 0.9336, 0.2059, 0.4507], ["Si", 0.976, 0.455, 0.6946], ["O", 0.2922, 0.6407, 0.5179], ["Si", 0.6984, 0.7333, 0.1471], ["Al", 0.9076, 0.702, 0.3066], ["O", 0.5728, 0.4367, 0.0703], ["O", 0.8714, 0.3067, 0.0389], ["O", 0.6347, 0.9892, 0.9376], ["O", 0.0412, 0.4022, 0.4345], ["O", 0.9718, 0.5501, 0.0031], ["Al", 0.2325, 0.1391, 0.6001], ["O", 0.9615, 0.8046, 0.9268], ["Al", 0.4201, 0.3888, 0.6143], ["Al", 0.8803, 0.2921, 0.1815], ["O", 0.4074, 0.3878, 0.4681], ["Al", 0.9597, 0.5376, 0.1507], ["O", 0.9493, 0.3343, 0.6304], ["Al", 0.5905, 0.8604, 0.3828], ["O", 0.0131, 0.6651, 0.2131], ["O", 0.8922, 0.0099, 0.979], ["O", 0.0778, 0.6465, 0.447], ["O", 0.7604, 0.86, 0.8327], ["Si", 0.7767, 0.4834, 0.327], ["O", 0.1333, 0.8538, 0.7868], ["O", 0.477, 0.5392, 0.6254], ["Si", 0.9558, 0.0714, 0.8773], ["O", 0.7873, 0.2179, 0.2671], ["O", 0.1123, 0.4667, 0.686], ["O", 0.0757, 0.9584, 0.5601], ["O", 0.6455, 0.0482, 0.162], ["Si", 0.0269, 0.7733, 0.8128], ["O", 0.7553, 0.8351, 0.0815], ["O", 0.4014, 0.1787, 0.383], ["O", 0.5035, 0.6679, 0.4379], ["Al", 0.6039, 0.5585, 0.7203], ["O", 0.0179, 0.2504, 0.2465], ["O", 0.1401, 0.2887, 0.7955], ["Al", 0.7292, 0.0755, 0.2783], ["O", 0.5586, 0.8883, 0.7497], ["O", 0.9256, 0.4445, 0.8202], ["O", 0.7631, 0.4953, 0.985], ["Si", 0.4766, 0.1723, 0.6735], ["O", 0.7208, 0.9217, 0.3395], ["Si", 0.3815, 0.3095, 0.3585], ["Si", 0.3989, 0.0957, 0.9152], ["O", 0.1986, 0.4715, 0.8978], ["O", 0.0701, 0.6471, 0.8206], ["O", 0.8591, 0.4427, 0.2187], ["O", 0.6958, 0.4659, 0.6637]]}, "structure_after_r2scan": {"lattice_angstrom": [[11.637, -0.06, -0.058], [-0.06, 12.477, 0.11], [-0.058, 0.11, 11.529]], "sites_fractional": [["O", 0.1894, 0.8333, 0.4356], ["Al", 0.1326, 0.5822, 0.9419], ["Si", 0.2006, 0.4058, 0.7837], ["Al", 0.1975, 0.9744, 0.8503], ["Si", 0.6309, 0.5437, 0.99], ["O", 0.2045, 0.0878, 0.7492], ["O", 0.299, 0.1906, 0.9291], ["O", 0.9249, 0.8193, 0.3569], ["O", 0.7002, 0.1114, 0.4268], ["Si", 0.1936, 0.7016, 0.4293], ["O", 0.2885, 0.0268, 0.499], ["Si", 0.0138, 0.2871, 0.5229], ["O", 0.3281, 0.9855, 0.9186], ["O", 0.4462, 0.7463, 0.6356], ["Si", 0.7985, 0.2521, 0.9289], ["Al", 0.6823, 0.3323, 0.6885], ["O", 0.8338, 0.6352, 0.8302], ["Al", 0.5296, 0.6371, 0.3033], ["O", 0.96, 0.0138, 0.7587], ["Si", 0.413, 0.6451, 0.5552], ["O", 0.9248, 0.5352, 0.6083], ["O", 0.3372, 0.202, 0.622], ["O", 0.7121, 0.041, 0.7091], ["O", 0.6411, 0.5178, 0.285], ["O", 0.2428, 0.6684, 0.3066], ["O", 0.8643, 0.57, 0.3833], ["Si", 0.859, 0.9253, 0.3884], ["O", 0.4433, 0.5596, 0.2174], ["Si", 0.5245, 0.4587, 0.2005], ["O", 0.4837, 0.9582, 0.3718], ["O", 0.7644, 0.3818, 0.4105], ["O", 0.7259, 0.2383, 0.5839], ["Si", 0.6229, 0.0808, 0.0317], ["O", 0.9446, 0.7985, 0.7042], ["O", 0.2558, 0.3259, 0.3154], ["O", 0.6235, 0.655, 0.0632], ["O", 0.0961, 0.0868, 0.9214], ["O", 0.5255, 0.2973, 0.6755], ["Al", 0.1171, 0.359, 0.2943], ["Si", 0.6651, 0.9543, 0.8011], ["O", 0.5206, 0.0983, 0.578], ["O", 0.6652, 0.7037, 0.686], ["Si", 0.5724, 0.7994, 0.6384], ["Al", 0.7715, 0.2428, 0.4292], ["Si", 0.1832, 0.1768, 0.8541], ["O", 0.0998, 0.4719, 0.204], ["Al", 0.8038, 0.7452, 0.7496], ["Al", 0.6765, 0.1032, 0.5781], ["Si", 0.1704, 0.9594, 0.4563], ["O", 0.8911, 0.0349, 0.3071], ["O", 0.729, 0.3144, 0.8295], ["O", 0.1108, 0.0354, 0.3587], ["O", 0.5993, 0.7594, 0.2579], ["Al", 0.9698, 0.9355, 0.6392], ["O", 0.467, 0.12, 0.7991], ["O", 0.5774, 0.5587, 0.8636], ["Si", 0.872, 0.5336, 0.9049], ["Al", 0.986, 0.5337, 0.4752], ["O", 0.6229, 0.8377, 0.5174], ["O", 0.8713, 0.9487, 0.5247], ["O", 0.487, 0.1107, 0.0265], ["O", 0.1997, 0.6395, 0.0556], ["Al", 0.0014, 0.1292, 0.3378], ["Al", 0.1664, 0.6144, 0.1943], ["O", 0.7955, 0.6698, 0.2107], ["Al", 0.8423, 0.8728, 0.9715], ["Al", 0.4315, 0.0647, 0.4435], ["O", 0.3219, 0.3963, 0.7258], ["O", 0.7035, 0.1794, 0.9952], ["O", 0.899, 0.1856, 0.8648], ["O", 0.1247, 0.2156, 0.5369], ["O", 0.4794, 0.3509, 0.2586], ["O", 0.9266, 0.2074, 0.4501], ["Si", 0.9728, 0.4445, 0.6938], ["O", 0.2765, 0.6494, 0.5313], ["Si", 0.695, 0.7355, 0.1469], ["Al", 0.9134, 0.6941, 0.3027], ["O", 0.5709, 0.4491, 0.0708], ["O", 0.8689, 0.3087, 0.0347], ["O", 0.6353, 0.9916, 0.9292], ["O", 0.0413, 0.3971, 0.4353], ["O", 0.9803, 0.5462, 0.9981], ["Al", 0.2169, 0.1207, 0.5976], ["O", 0.9595, 0.7964, 0.9356], ["Al", 0.4229, 0.3996, 0.6194], ["Al", 0.8763, 0.2938, 0.1816], ["O", 0.4094, 0.3855, 0.4722], ["Al", 0.9672, 0.5267, 0.1482], ["O", 0.9477, 0.3277, 0.6344], ["Al", 0.5936, 0.8703, 0.3716], ["O", 0.015, 0.6492, 0.2072], ["O", 0.8925, 0.0028, 0.9819], ["O", 0.0661, 0.6476, 0.4429], ["O", 0.7632, 0.86, 0.8305], ["Si", 0.775, 0.4805, 0.3245], ["O", 0.1364, 0.8613, 0.8048], ["O", 0.466, 0.5437, 0.6332], ["Si", 0.9532, 0.07, 0.8807], ["O", 0.7828, 0.2167, 0.2655], ["O", 0.1112, 0.4583, 0.6897], ["O", 0.1019, 0.978, 0.5771], ["O", 0.6556, 0.0432, 0.1597], ["Si", 0.0354, 0.7741, 0.8231], ["O", 0.7478, 0.8353, 0.0791], ["O", 0.4163, 0.1872, 0.3791], ["O", 0.4874, 0.6575, 0.4398], ["Al", 0.6046, 0.565, 0.7168], ["O", 0.0176, 0.2526, 0.2474], ["O", 0.1366, 0.2865, 0.807], ["Al", 0.7357, 0.0741, 0.2805], ["O", 0.563, 0.8877, 0.7378], ["O", 0.9191, 0.4424, 0.821], ["O", 0.7648, 0.5058, 0.9879], ["Si", 0.4604, 0.1786, 0.6737], ["O", 0.7281, 0.9253, 0.3362], ["Si", 0.3867, 0.3108, 0.3608], ["Si", 0.3982, 0.0978, 0.9212], ["O", 0.1974, 0.4662, 0.9029], ["O", 0.0858, 0.6566, 0.8222], ["O", 0.8582, 0.4402, 0.2141], ["O", 0.6798, 0.466, 0.6566]]}, "run_times": ["r²SCAN and HSE06 on the channel in our DFT code, 2 runs (3 to 12 atoms): 22 to 28 s each on 16 vCPUs (AMD EPYC, Intel Xeon).", "melt, quench and vibrations of the glass with PET-MAD, 6 runs (121 atoms): 1,973 to 2,787 s each on 4 vCPUs (AMD EPYC).", "r²SCAN relaxation of the glass in our DFT code, 6 runs (121 atoms): 88 to 274 s each on 16 vCPUs (AMD EPYC).", "levels of the glass in our DFT code, once with HSE06 and twice with dielectric-dependent PBE0, 6 runs (121 atoms): 221 to 248 s each on 16 vCPUs (AMD EPYC).", "melt and quench of the film with PET-MAD, 16 runs (144 atoms): 880 to 1,830 s each on 4 vCPUs (AMD EPYC, Intel Xeon).", "relaxation of the sheet on the film with PET-MAD and D3, 16 runs (180 atoms): 445 to 787 s each on 4 vCPUs (AMD EPYC).", "r²SCAN+rVV10 relaxation of the stack in our DFT code, 16 runs (180 atoms): 59 to 213 s each on 16 vCPUs (AMD EPYC, Intel Xeon)."]}